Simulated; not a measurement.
{"formula": "TiNiIrPt", "space_group": "Pmmm", "property": "surface energy and work function", "of": {"face": "(0 0 1)", "termination": "half a plane of NiPt, with TiIr at 1.96 Å beneath it as cut"}, "method": {"name": "r²SCAN on a slab", "program": "dft", "known_error": "In our r²SCAN tests on four faces of Fe and Ni, work functions were 0.25 to 1.0 eV too low, and Fe's mean surface energy matched measurement; other magnets' are untested."}, "notes": ["The slab was started in the crystal's magnetic order, and no other was tried at the face.", "The surface stress is rough: in our test on one face of a metal, it went from 0.8 to 1.9 N/m with the mesh and the thickness.", "The moments are sizes, for each element's outermost atoms, however deep those lie. Each is within a sphere whose radius is about 0.4 of its atom's shortest bond, so a change in that bond at the face changes the value by that alone.", "The cut leaves half of one plane on each side, and a face that ends in a whole plane can have very different values.", "The slab is bare and stoichiometric. A learned potential (PET-OMat) chose its cut and starting positions, from which r²SCAN relaxed it. A reconstruction may have been missed, and no other thickness was tried.", "The values leave out spin–orbit coupling.", "The remaining notes are on the crystal's structure and ground state.", "r²SCAN can give a metal moments that are too large, or that the real one lacks, and can choose the wrong order."], "values": {"surface_energy_J_per_m2": 2.83, "work_function_eV": 4.38, "tensile_surface_stress_averaged_over_directions_N_per_m": 1.6, "outer_atoms_move_out_from_slab_middle_A": {"Ni": -0.26, "Pt": -0.21}, "moment_within_spheres_of_topmost_atoms_μB": {"Ni": 0.69}, "their_moment_within_spheres_in_the_crystal_μB": {"Ni": 0.59}}, "structure": {"cell": {"a": 3.657, "b": 3.805, "c": 3.929}, "sites": [["Ti", "1a", 0, 0, 0], ["Ni", "1g", 0, 0.5, 0.5], ["Ir", "1f", 0.5, 0.5, 0], ["Pt", "1d", 0.5, 0, 0.5]], "relaxed_in": "r²SCAN", "starting_structure": "a calculated one from the Alexandria database", "slab": {"atoms": 24, "thickness_A": 11.8, "surface_cell": {"a": 5.28, "b": 5.28, "gamma": 87.7}}}, "ground_state": {"method": "r²SCAN", "program": "dft", "energy_above_hull_meV_per_atom": 2, "magnetic_order": "ferromagnetic"}, "notes_on_the_results": {"notes": ["The cut breaks 14.4 Ir–Pt (2.73 Å), 14.4 Ni–Ir (2.68 Å), 14.4 Ni–Pt (2.64 Å), 14.4 Ti–Ni (2.73 Å) and 14.4 Ti–Pt (2.68 Å) bonds per nm², for the two new faces together.", "Another cut of this face gives 2.79 J/m², as the mean of its two sides."]}, "run_times": {"this_property": ["The learned potential PET-OMat, first guess at the structure, which DFT may not use (4 atoms): 7 s on 4 vCPUs (AMD EPYC).", "The learned potential PET-OMat, screening and relaxations of candidate slabs, 3 runs (at most 96 atoms): from 20 s (1 face) to 63 s (12 faces) on 16 vCPUs (AMD EPYC), summing to 1.9 min.", "r²SCAN relaxation in a fixed cell, 4 runs (spin-polarised, cell with vacuum): from 29 s (12 atoms, 100 k-points, 4 steps) to 2.0 min (20 atoms, 49 k-points, 5 steps) on 16 vCPUs, summing to 6.3 min.", "r²SCAN single point, 8 runs (spin-polarised): from 16 s (8 atoms, 2,057 k-points) to 3.3 min (24 atoms, 121 k-points, cell with vacuum) on 16 vCPUs, summing to 8.5 min.", "Together these used 4.5 vCPU-hours.", "These runs were for 4 cuts of its faces together."]}}